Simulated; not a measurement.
{"formula": "SnSb2F8", "space_group": "C2/m", "property": "orbital make-up of the electronic states", "method": {"name": "r²SCAN+rVV10, with Löwdin's projections of the states", "program": "our DFT code", "known_error": "In our tests on 61 crystals, our DFT code and VASP agreed within 0.05 eV on a centre and 1 point on a share nine times in ten, but another choice of orbitals often changes a share by 10 to 60% of itself, and typically moves a centre by 0.1 eV, or by 0.3 for an early metal's d and 0.7 for a metal's p."}, "notes": ["Our DFT code projects the states on free atoms' orbitals, made orthogonal by Löwdin's method, and our own script averages over energy, so counts and shares are approximate.", "A shell's centre is the mean energy of the middle 80% of its filled states, over all its element's atoms, and its marks are the means around their 10% and 90% points. Its count includes its share of the bonds, so a formally empty shell has one too.", "What a shell has below the lowest energy that is counted, as in the 2s bands of N, O and F, is left out, so its count can be short.", "Energies are from the valence-band top, and states are counted down to −12 eV, or −17 for Sn 5s and Sb 5s. A shell may have gaps between its marks, so its centre is a mean and needn't be a level. Weight in a distant band can pull a mark far out, and the centre too.", "The shares of the highest filled and the lowest empty state are means over any states that are degenerate with them. Those within 0.3 eV can differ, since a flatter band nearby can outweigh that state.", "The rest of the states lies in shells that aren't named, such as most elements' outer s, or in no orbital, as between the atoms.", "These states are calculated without spin–orbit coupling, which would split Sb 5p and Sn 5p.", "The remaining notes are on the crystal's structure and ground state.", "The gap of a halide in r²SCAN+rVV10 is typically 25 to 35% too narrow, by our tests."], "structure": {"cell": {"a": 10.718, "b": 7.467, "c": 4.637, "beta": 103.31}, "sites": [["Sn", "2a", 0, 0, 0], ["Sb", "4i", 0.3069, 0, 0.5377], ["F", "4i", 0.1239, 0, 0.657], ["F", "4i", 0.4077, 0, 0.222], ["F", "8j", 0.1968, 0.1746, 0.2509]], "relaxed_in": "r²SCAN+rVV10", "starting_structure": "a calculated one from the Alexandria database"}, "values": {"filled_shells": {"Sn 5s": {"electrons_per_atom": 1.9, "centre_eV": -3.14, "lower_mark_eV": -6.8, "upper_mark_eV": -0.1}, "Sn 5p": {"electrons_per_atom": 0.6, "centre_eV": -4.41, "lower_mark_eV": -5.6, "upper_mark_eV": -2.4}, "Sb 5s": {"electrons_per_atom": 1.7, "centre_eV": -5.37, "lower_mark_eV": -8.8, "upper_mark_eV": -0.4}, "Sb 5p": {"electrons_per_atom": 1.1, "centre_eV": -4.12, "lower_mark_eV": -5.7, "upper_mark_eV": -0.5}, "F 2p": {"electrons_per_atom": 5.6, "centre_eV": -3.69, "lower_mark_eV": -6.0, "upper_mark_eV": -2.0}}, "shares_within_0.3_eV_of_the_valence_band_top_percent": {"F 2p": 47, "Sn 5s": 27, "Sb 5s": 16, "Sb 5p": 9, "the rest": 2}, "shares_within_0.3_eV_of_the_conduction_band_bottom_percent": {"Sn 5p": 61, "Sb 5p": 24, "F 2p": 8, "the rest": 7}, "shares_of_the_highest_filled_state_percent": {"F 2p": 48, "Sb 5s": 24, "Sn 5s": 18, "Sb 5p": 8, "the rest": 2}, "shares_of_the_lowest_empty_state_percent": {"Sn 5p": 60, "Sb 5p": 29, "F 2p": 4, "the rest": 7}}, "ground_state": {"method": "r²SCAN+rVV10", "program": "our DFT code", "energy_above_hull_meV_per_atom": 120, "magnetic_order": "none"}, "run_times": {"this_property": ["Our DFT code, r²SCAN+rVV10 single point with density of states (11 atoms, 96 k-points, 972-point k-mesh for the density of states): 20 s on 16 vCPUs (AMD EPYC)."]}}